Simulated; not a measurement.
{"formula": "PtO2", "space_group": "R-3m", "property": "electric field gradients and quadrupole couplings", "method": {"name": "r²SCAN+rVV10", "program": "dft", "known_error": "In our tests on 74 crystals, 83 quadrupole couplings of various elements lay typically 10% from the measured ones, and within 25% four times in five, though small ones can be far off."}, "notes": ["The gradients are for atoms at rest. Vzz is the tensor's principal value of largest size. A coupling is the size of eQVzz/h, for the isotope's tabulated quadrupole moment Q (Stone, IAEA, INDC(NDS)-0833, 2021).", "Spin–orbit coupling is left out, which can move the gradients at and beside Pt. In our tests it moved some heavy elements' by next to nothing, and Bi's in Bi₂Se₃ by over half.", "The remaining notes are on the crystal's structure and ground state.", "In our tests on compounds of Rh, Ir, Pd, Pt or Au with oxygen or a halogen, the gap in r²SCAN+rVV10 was typically 30 to 50% narrower than HSE06's, which may itself be too wide."], "structure": {"cell": {"a": 3.109, "c": 14.504}, "sites": [["Pt", "3a", 0, 0, 0], ["O", "6c", 0, 0, 0.3983]], "relaxed_in": "r²SCAN+rVV10", "starting_structure": "a calculated one from the Alexandria database"}, "values": {"sites": {"Pt": {"Vzz_1e21_V_per_m2": null}, "O": {"Vzz_1e21_V_per_m2": -8.2, "asymmetry": 0.0, "Vzz_axis": "along c", "isotope": "17O", "quadrupole_coupling_size_MHz": 5.07, "highest_NQR_line_MHz": 1.52}}}, "ground_state": {"method": "r²SCAN+rVV10", "program": "dft", "energy_above_hull_meV_per_atom": 116, "magnetic_order": "none"}, "notes_on_the_results": {"notes": ["In 10²¹ V/m², Vzz comes out as −0.97 (asymmetry 0.00) at Pt. That isn't given as a value, since it's what is left of large parts that cancel, on which our codes have disagreed.", "By Löwdin's projections, O's p orbital along the axis of Vzz holds 1.73 electrons, and the two across it 1.54 each on average. These counts move charge from anions to cations, so they compare only between sites with like neighbours, and to about 0.03 electron. In our tests an imbalance of under 0.2 electron followed the gradient poorly.", "The remaining notes are on the crystal's structure and ground state.", "The crystal lies 116 meV per atom above another structure of this formula, a measured one (COD 1530633) in space group Pnnm."]}, "run_times": {"this_property": ["r²SCAN+rVV10 single point with electric field gradients (3 atoms, 864 k-points): 5 s on 4 vCPUs (Intel Xeon).", "r²SCAN+rVV10 single point (3 atoms, 864 k-points): 3 s on 4 vCPUs (AMD EPYC).", "Together these used 32 vCPU-seconds."]}}